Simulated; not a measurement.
{"formula": "Na4AgF5", "space_group": "Immm", "property": "point defect", "of": {"defect": "Na on Ag's site"}, "method": {"name": "HSE06 supercell at one k-point, with the atoms held where r²SCAN left them after a search in PBEsol, and corrected for its size", "program": "VASP 6.6.1, with our DFT code for the band gap and the permittivities, and pydefect 0.10.1 for the correction"}, "notes": ["Charges from +2 to −2 were calculated, in a supercell of 60 atoms whose images lie 9.8 Å apart. There, at one mean-value k-point, away from Γ, VASP relaxed 16 defect structures with PBEsol, and then, with r²SCAN, the best at each charge that the defect held. A relaxation stops, often at its first step in the second functional, once it is predicted to gain under 4 meV more in the first or 8 meV in the second, and that gain is counted. One that runs out of steps may have up to 50 meV left. The size correction (after Kumagai and Oba) uses a static permittivity of 5.4 to 6.7 by axis.", "An electron that might trap itself beside it wasn't sought.", "The remaining notes are on the crystal's structure and ground state.", "r²SCAN puts Cu's and Ag's filled d levels too high, so such a compound's gap is typically 1 to 2 eV too narrow, and can close."], "caution": "Some of these results are doubtful; see the notes after them.", "structure": {"cell": {"a": 3.266, "b": 4.675, "c": 16.746}, "sites": [["Na", "4i", 0, 0, 0.2043], ["Na", "4i", 0, 0, 0.3977], ["Ag", "2a", 0, 0, 0], ["F", "2d", 0.5, 0, 0.5], ["F", "4j", 0.5, 0, 0.1116], ["F", "4j", 0.5, 0, 0.3012]], "relaxed_in": "r²SCAN", "starting_structure": "a calculated one, made by putting other elements into a structure from the Materials Project or the Crystallography Open Database and relaxing it with the learned potential PET-OMat"}, "values": {"stable_charges": null, "transition_levels": null}, "ground_state": {"method": "r²SCAN", "program": "our DFT code", "energy_above_hull_meV_per_atom": 15, "magnetic_order": "none"}, "notes_on_the_results": {"notes": ["VASP then ran HSE06 on two of the defect's structures and on the perfect cell, with the atoms held. Those are the states that were stable in r²SCAN or might become so, and the hybrid hasn't tested any other charge. The valence-band top is the perfect cell's highest level, moved by r²SCAN's step from its k-point to the true top, and the gap of 3.7 eV is HSE06's by our DFT code.", "Its levels in HSE06 aren't settled, since the study in r²SCAN, with self-interaction taken out, traps a hole on it, and the hybrid binds it less than that study does, and by under 0.6 eV if at all, on a structure from that study.", "Counting from the valence-band top, the study from r²SCAN's energies, in the same gap, has (+1/0) at 1.25 eV. That study's energy at a charge of +1 isn't plain r²SCAN's, whose self-interaction tends to spread a carrier. The trapped hole's energy is taken from its orbital, as calculated in the same structure without that carrier. Not all of that study's levels are settled.", "These further numbers aren't settled. By HSE06's own states, at +1 and 0, (+1/0) lies 0.16 eV inside the valence band, and the charge is 0 throughout the gap. The energy of so spread a hole depends on the cell. At its one k-point, the perfect crystal's highest filled level lies 0.11 eV below the valence-band top, and the hole gains up to 0.17 eV by exchange with itself."], "on_the_method": {"known_error": "This sort of defect wasn't checked systematically, but donors' levels deeper than 0.1 eV were 0.3 eV from measured ones on average, and anion vacancies' 0.5 eV."}}, "run_times": {"this_property": ["Our DFT code, r²SCAN single point (10 atoms, 80 k-points): 6 s on 4 vCPUs (Intel Xeon).", "Our DFT code, HSE06 single point with band energies (10 atoms, 100 k-points, bands at 1 k-point): 17 s on 16 vCPUs (AMD EPYC).", "Our DFT code, r²SCAN single point with band energies (10 atoms, 200 k-points, bands at 4 k-points): 12 s on 4 vCPUs (Intel Xeon).", "Our DFT code, r²SCAN DFPT Γ-point phonons, permittivity and Born charges with their ground state (10 atoms, 80 k-points, further k-points of its own for the field's response): 33 s on 16 vCPUs (Intel Xeon).", "pydefect, finite-size charge corrections, 20 runs: 2 to 5 s each on 4 vCPUs, summing to 46 s.", "Its runs, timed or not, include those on the perfect crystal, and the semilocal search for the defect's structures."]}}